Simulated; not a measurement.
{"step": "TaCl5* + Si* → TaCl4* + SiCl*", "covered_by": "Si*, 18 in the cell, or 11.8 a nm²", "face": "TaSi₂(10-12)", "about": "Part of a network of reactions for the thermal atomic layer deposition of TaSi2 on itself. The slab was cut from the crystal at rev-vdW-DF2's lattice (a = 4.800, c = 6.586 Å), and is 7.6 Å thick, with its lowest 52% of atoms held and Si outermost. In rev-vdW-DF2 it had the lowest surface energy of 24 endings of 6 low-index faces that aren't polar, each in its smallest cell, at chemical potentials midway between those of the film's equilibria with its two neighbouring solids. In rev-vdW-DF2's tests of this slab with Cl, CO and an adatom, a finer k-mesh than the energies' moved an energy of adsorption by up to 0.009 eV (0.6%), a wider cell (where the site was the same) by 0.01 eV (0.7%), and more held layers by 0.06 eV (3.8%), where the percentages are of those energies' mean size.", "method": "Plane-wave PAW DFT in our DFT code. rev-vdW-DF2 made the structures and vibrations, from starts that learned potentials proposed, and r²SCAN+rVV10, optB88-vdW and RPBE are single points on those structures. optB88-vdW is close kin to rev-vdW-DF2, so their agreement shows little. RPBE has no dispersion, so it binds large fragments too weakly, to the slab and to each other. A star marks what is adsorbed. Energies are electronic, with no zero-point energy unless they say so. PET-MAD ran with D3 dispersion. The slab is Ta27Si60, with its lowest 45 atoms held, in a cell of 1.53 nm² by 27.5 Å, with a dipole correction. Its k-mesh is 2×2 shifted for structures and 3×3 shifted for energies, which are extrapolated from a Gaussian smearing of 0.2 eV. Each energy had a search for lower electronic states. rev-vdW-DF2's also tested for a magnet, and the other methods have spin only where it found one. In a bond or a structure the slab's atoms are marked (s) and the layer's (l), and z is from the slab's highest atom under the layer alone. Atoms count as bonded within 1.22 times the sum of their covalent radii plus 0.1 Å, and hollows of different stacking aren't told apart. Wavenumbers are with the slab held still, so by the reduced mass the stretch of a bond to one of its atoms is too low, by up to about half where that atom is much the lighter. The layer is held still too, so the stretch of a heavy atom's bond to one of its light atoms can be several times too low. The layer serves as the surface. Its atoms stay near their places in the lowest arrangement found in which all touch the slab, and none of the slab's moves by over about 1.8 Å. Each energy is taken against that layer alone. Whatever the equation names is added to the whole layer. Whether such a layer would form, or last at a process's temperature, isn't tested here. Each reactant and product is at its lowest found, in a cell of its own with the whole layer.", "the_layer_alone_in_rev-vdW-DF2": {"copies_by_their_bonds": {"Si to 1 Si and 1 Ta": 5, "Si to 3 Si and 1 Ta": 4, "Si to 2 Si and 2 Ta": 4, "Si to 1 Si": 2, "Si to 4 Si and 2 Ta": 1, "Si to 1 Si and 2 Ta": 1, "no bond to the slab": 1}, "contacts_of_bonding_length_between_copies": {"Si–Si": 20}, "it_rebuilds_the_face": "It moves atoms of the slab by up to about 1.6 Å."}, "search": "The learned potential PET-MAD began 18 scans and 40 guesses with the bonds half made, and refined the lowest. DFT tried 3 of its lowest paths, and a lower one may exist. Moves between sites are taken to be faster than the step.", "known_errors": ["Against 15 barriers of small molecules on Ru, Rh, Ir and NiAl, derived from measurements (three are those of functionals that match molecular beams, one of them RPBE), the mean absolute error was 0.41 eV (46% of the mean size) in rev-vdW-DF2, 0.50 (55%) in r²SCAN+rVV10, 0.35 (39%) in optB88-vdW and 0.16 (18%) in RPBE. On average rev-vdW-DF2 put the 7 from the gas 0.56 eV (77%) too low, the 5 splittings on the surface 0.29 eV (31%) too low and the 3 recombinations 0.28 eV (22%) too high. In rev-vdW-DF2, 29 differences between them of over 0.2 eV (0.87 on average) were 58% off, and 86% had the right sign. So rev-vdW-DF2 missed our pass mark (0.2 eV and 25%, with differences under 50% off and 85% right in sign). RPBE met it. Trends between faces are barely tested. No measured case had a halogen, a precursor or a large ligand, or was on Mo or a silicide.", "In all 26 whole reactions that were checked against tabulated enthalpies (of metal halides, carbonyls and RuO₄), all four methods put the way from the gaseous precursor to the film too far uphill, by a mean 1.6 to 1.9 eV a molecule (47% to 57% of the mean size). Their spread doesn't show this error, and how it's shared among the steps is unknown.", "That check is of clean faces. Among spectators only two values were checked, water's binding among O on Ru and CO's barrier to burning among O on Rh (with 0.44 of a layer, against the measured 0.5), and the mean absolute error was 0.18 eV (20% of the mean size) in rev-vdW-DF2, 0.33 (37%) in r²SCAN+rVV10, 0.18 (21%) in optB88-vdW and 0.27 (30%) in RPBE. These are too few for a pass.", "A lower arrangement may exist. A fragment that is no step's reactant has seldom had such a start.", "Of 161 random states and tops on covered faces, a search twice as long from another seed found one lower by over 0.1 eV for 29 (18%), by 1.12 eV at most, and only a higher one for 25. It found one for 1 of the 2 that had none.", "In 14 random cases with no spin in the narrower cells, VASP's r²SCAN+rVV10 gave the saddles' heights over their two ends within 0.008 eV of this program's on average (1.0% of their mean size), and 0.04 eV at worst."], "outcome": "The top is a saddle that was converged on DFT's forces, with a negative curvature along its mode. DFT relaxations from its two sides gave the structures before and after it. Those could stop at 0.05 eV/Å, so either may be a shelf and no true minimum.", "top_above_the_reactants_eV": {"covered": {"rev-vdW-DF2": 0.67, "r²SCAN+rVV10": 0.83, "optB88-vdW": 0.67, "RPBE": 0.57, "range": "0.26 eV, 38% of their mean size (0.16 eV without RPBE)"}, "clean": {"rev-vdW-DF2": 0.96, "r²SCAN+rVV10": 1.11, "optB88-vdW": 0.99, "RPBE": 1.01}}, "rise_of_the_top_from_the_clean_face_eV": {"rev-vdW-DF2": 0.43, "r²SCAN+rVV10": 0.31, "optB88-vdW": 0.1, "RPBE": -0.21, "range": "0.64 eV, 244% of their mean size (0.33 eV without RPBE)", "signs": "differ, but only by RPBE's"}, "rates": {"about": "By transition-state theory, at kT/h over the highest in free energy of the top and the two sides, with no tunnelling, diffusion or count of equivalent paths. Where two fragments meet, a constant is per site, and is to be multiplied by both coverages. The adsorbate's atoms vibrate harmonically on a rigid slab, with imaginary modes and those under 50 cm⁻¹ raised to that, which understates the entropy of what is loosely bound. They leave out the layer's own vibrations and the entropy of its arrangements. The products apart have no energy here, so no rise to them is counted.", "°C": [200, 300, 400], "forward": {"rev-vdW-DF2_zero_point_change_to_the_top_eV": -0.02, "rev-vdW-DF2_prefactor_over_the_top_at_300_°C_per_s": "4.7e+12", "log10_rate_constant_per_s": {"rev-vdW-DF2": [5.6, 6.9, 7.8], "r²SCAN+rVV10": [4.0, 5.5, 6.6], "optB88-vdW": [5.7, 6.9, 7.8], "RPBE": [6.7, 7.8, 8.5], "range": [2.7, 2.3, 1.9], "range_without_RPBE": [1.7, 1.4, 1.2]}}}, "in_rev-vdW-DF2": {"apart": {"TaCl5*": "Ta to 1 Si; Cl to 1 Si", "Si*": "Si to 4 Si", "SiCl*": "Si to 4 Si"}, "along_the_path": {"before": {"eV_against_the_top_on_the_structures_mesh": -0.2, "parting_Ta1–Cl2_Å": 2.41, "forming_Cl2–Si7_Å": 3.29, "bonded": "Ta to 1 Si; Si to 3 Si"}, "top": {"eV_against_the_top_on_the_structures_mesh": 0.0, "parting_Ta1–Cl2_Å": 3.16, "forming_Cl2–Si7_Å": 2.24, "bonded": "Ta to 1 Si; Si to 2 Si"}, "after": {"eV_against_the_top_on_the_structures_mesh": -0.48, "parting_Ta1–Cl2_Å": 5.5, "forming_Cl2–Si7_Å": 2.1, "bonded": "Ta to 1 Si; Si to 3 Si"}}, "at_the_top": {"bonds_to_the_slab_Å": {"Ta1–Si(l)": [2.66], "Si7–Si(l)": [2.36, 2.4]}, "own_bonds_Å": {"Ta1–Cl3": 2.32, "Ta1–Cl4": 2.29, "Ta1–Cl5": 2.32, "Ta1–Cl6": 2.26, "Cl2–Si7": 2.24}, "bader_charge_e": -0.09, "bader_charges_e": {"Ta1": 2.14, "Cl2": -0.7, "Cl3": -0.52, "Cl4": -0.48, "Cl5": -0.52, "Cl6": -0.47, "Si7": 0.47}, "work_function_eV": {"the_layer_alone": 4.92, "with_it": 4.95}, "wavenumbers_cm-1": "21i 20 25 54 56 74 78 94 104 115 128 139 143 154 183 306 320 341 348 376 392", "structure_Å": "Ta1 0.00 0.00 4.32; Cl2 1.63 -2.39 3.05; Cl3 -1.91 -1.20 3.77; Cl4 0.63 -1.38 6.03; Cl5 2.03 1.11 4.13; Cl6 -1.14 1.81 5.06; Si7 3.32 -2.76 1.62; Si(l) 0.08 0.17 1.67; Si(l) 4.30 -0.59 1.26; Si(l) 2.17 -3.47 -0.32"}}, "notes": ["The equation's Si* is a further atom on the whole layer, which is often bound more weakly than the layer's own, and its coverage isn't the layer's. Handing the same piece to the layer's own atoms is another step, the plain splitting."], "doubts": ["Some of these results are doubtful; see the notes after them."], "notes_on_the_results": {"doubts": ["In TaCl5* one Ta–Cl bond is 2.86 Å, against another's 2.26, so that ligand has nearly left.", "Si* moves an atom of the slab or the layer by 1.28 Å, so it doesn't simply lie on the face as that was cut.", "SiCl* moves an atom of the slab or the layer by 1.11 Å, so it doesn't simply lie on the face as that was cut.", "The top moves an atom of the slab or the layer by 0.97 Å, so it doesn't simply lie on the face as that was cut."]}, "run_times": ["a search for a fragment's layers with the learned potential PET-MAD (120 atoms): 3,167 s on 16 vCPUs (AMD EPYC).", "anneals by molecular dynamics, and relaxations with a learned potential, and not DFT (105 atoms): 94 s on one shared H100.", "relaxations with a learned potential, and not DFT (105 atoms): 2 s on one shared H100.", "rev-vdW-DF2 relaxation of a slab in our DFT code, 5 runs (105 atoms): 73 to 220 s each on 16 vCPUs (AMD EPYC).", "rev-vdW-DF2 single point on a slab in our DFT code, with a search for lower electronic states, 4 runs (105 to 112 atoms): 32 to 540 s each on 16 vCPUs (AMD EPYC, Intel Xeon).", "a search for a fragment's poses with the learned potential PET-MAD (111 atoms): 1,126 s on 16 vCPUs (AMD EPYC).", "a search for a step's saddles with the learned potential PET-MAD (112 atoms): 2,247 s on 16 vCPUs (AMD EPYC).", "rev-vdW-DF2 search for a saddle and its ends in our DFT code, with the learned potential PET-MAD choosing the steps (112 atoms): 1,317 s on 16 vCPUs (AMD EPYC).", "r²SCAN+rVV10 single point on a slab in our DFT code, with a search for lower electronic states, 2 runs (105 to 112 atoms): 319 to 628 s each on 16 vCPUs (AMD EPYC, Intel Xeon).", "optB88-vdW single point on a slab in our DFT code, with a search for lower electronic states, 2 runs (105 to 112 atoms): 74 to 90 s each on 16 vCPUs (AMD EPYC).", "RPBE single point on a slab in our DFT code, with a search for lower electronic states, 2 runs (105 to 112 atoms): 79 to 89 s each on 16 vCPUs (AMD EPYC, Intel Xeon).", "rev-vdW-DF2 force constants of an adsorbate by finite differences in our DFT code, 2 runs (112 atoms): 393 to 586 s each on 16 vCPUs (AMD EPYC, Intel Xeon)."]}